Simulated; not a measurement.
{"formula": "Ti2Nb5Mo", "space_group": "I4/mmm", "property": "plasma frequency and Fermi velocity", "method": {"name": "r²SCAN", "program": "The DFT code and BoltzTraP2 26.3.1", "known_error": "In our tests on 28 metals, its plasma frequencies missed the measured ones by 13% in the median and were mostly too high, most of all in the magnets Fe and FeSn, at 1.7 and 2.6 times the measured."}, "notes": ["BoltzTraP2 interpolated the bands from 3270 irreducible k-points. The sums over the Fermi surface are at 300 K, without spin–orbit coupling. The plasma frequency is Drude's, unscreened. All electrons are taken to have one mean free path λ, which isn't calculated. Correlations that make electrons heavier are left out.", "These are the figures of the magnetic order that is given, and can change much with that order."], "caution": "The crystal's structure or ground state is in some doubt; see the notes after the results.", "values": {"plasma_frequency_eV": 5.59, "rms_fermi_velocity_1e5_m_per_s": 3.91, "resistivity_times_mean_free_path_1e-16_ohm_m2": 6.54, "lowest_plasma_frequency_eV": 4.49, "highest_plasma_frequency_eV": 6.07, "resistivity_times_mean_free_path_along_best_axis_1e-16_ohm_m2": 5.55, "resistivity_times_mean_free_path_along_worst_axis_1e-16_ohm_m2": 10.1}, "structure": {"cell": {"a": 4.615, "c": 13.117}, "sites": [["Ti", "4e", 0, 0, 0.2497], ["Nb", "2a", 0, 0, 0], ["Nb", "8g", 0, 0.5, 0.1202], ["Mo", "2b", 0, 0, 0.5]], "relaxed_in": "r²SCAN", "starting_structure": "a calculated one from the Alexandria database"}, "ground_state": {"method": "r²SCAN", "program": "dft", "energy_above_hull_meV_per_atom": 48, "magnetic_order": "antiferromagnetic"}, "notes_on_the_results": {"notes": ["The plasma frequency is 6.07 eV in the ab plane and 4.49 along c, with a root mean square of 5.59. On their own k-mesh, these sums have 1.37 states per eV and atom at the Fermi level.", "The resistivity times λ is 5.55 × 10⁻¹⁶ Ω m² in the ab plane and 10.1 along c, with a harmonic mean of 6.54.", "The remaining notes are on the crystal's structure and ground state.", "DFT often gives a metal weak moments that the real one lacks, so this one's may not be real."]}, "run_times": {"this_property": ["r²SCAN single point with band energies, 21 runs (16 atoms, 392 k-points, spin-polarised): from 23 s (bands at 40 k-points) to 97 s (bands at 320 k-points) on 16 vCPUs (AMD EPYC), summing to 22 min.", "BoltzTraP2, band interpolation and Boltzmann transport, 5 runs (16 atoms): from 10 s (40 bands, 40 irreducible k-points) to 38 s (40 bands, 1,245 irreducible k-points) on 4 vCPUs (AMD EPYC), summing to 92 s.", "BoltzTraP2, band interpolation and Boltzmann transport (16 atoms, 40 bands, 3,270 irreducible k-points): 76 s on 32 vCPUs (AMD EPYC).", "Together these used 6.6 vCPU-hours."]}}